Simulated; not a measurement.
{"material": "amorphous Sb₃₂Ga₂₈Te₄₀", "family": "selector and phase-change alloys", "design": {"base": "Sb", "second": "Te", "second_percent": 40, "third": "Ga", "third_percent": 28, "fourth": null, "fourth_percent": 0}, "nominal_atomic_percent": {"Ga": 28.0, "Sb": 32.0, "Te": 40.0}, "method": "One cell of this glass, which learned potentials quenched from the melt and DFT then relaxed. One cell's values scatter about the glass's. The melts were cooled under a load, which was chosen to bring six trial glasses near their measured densities. So fast a quench leaves more disorder than a real glass has, and the composition may really crystallise or unmix. VASP then calculated the cells in r²SCAN+rVV10 at one k-point, without spin. A cell counts as relaxed if no force is over 0.15 eV/Å. A learned potential proposes how the ions follow a strain or a field, and directions in which it slides are pinned. That can leave one cell's modulus a fifth too high. The moduli are Voigt's averages, an upper bound. Neighbours are counted within 0.4 Å of the sum of their covalent radii but not across four-membered rings, and their means are over the atoms. The mean bond length averages each kind of bond's median. The formation energy is from the elements' crystals and molecules, whose runs had their own cutoff and k-meshes, with no correction. The electrons' responses are plain r²SCAN's. The spectrum is of independent electrons on a finer mesh, with the empty bands raised by HSE06's shift. Tauc's line is fitted where α is 100,000 to 400,000 per cm. The index is at 1550 nm, from that spectrum alone. The index leaves out the defects' absorption, below the Tauc gap or under 0.25 eV in r²SCAN. A nearly gapless cell's index can be a fifth from the others'.", "check_against_measurements": {"summary": "Against measurements on chalcogenide films and glasses, this method's mean error, and its root-mean-square error in a change, were: density 3% low and 4% (32 cases, and 1 with no value); Young's modulus 14% low and 20% (32 cases); index 7% high and 11% (18 cases); dielectric constant κ 4% high and 24% (8 cases, and 2 with no value); Tauc gap 22% low and 29% (27 cases). Over amorphous materials of all sorts, they were 1% high and 2% for 50 bond lengths, and 1% high and 13% for 53 coordination numbers. Between like materials the Tauc gap did no better than predicting no change. There were too few cases to judge dielectric constant κ. No formation energy or thermal conductivity was compared.", "properties": {"density": {"bar": "met", "least_change_taken_as_resolved": "10%"}, "Young's modulus": {"bar": "missed, with an error in a change of 20%, against a bar of 13% and 44% for predicting no change", "least_change_taken_as_resolved": "22%"}, "refractive index": {"bar": "missed, with an error in a change of 11%, against a bar of 3.5% and 22% for predicting no change", "least_change_taken_as_resolved": "13%"}, "mean bond length": {"bar": "missed, with an error in a change of 2.7% among films, against a bar of 2% and 22% for predicting no change", "least_change_taken_as_resolved": "4%"}, "mean coordination number": {"bar": "missed, with an error in a change of 13% (15% among films), against a bar of 10% and 69% for predicting no change", "least_change_taken_as_resolved": "17%"}}, "failed": {"Tauc gap, between like materials": "an error in a change of 29%, against a bar of 9% and 24% for predicting no change"}}, "atoms_in_the_cell": {"Ga": 28, "Sb": 32, "Te": 40}, "density_g_per_cm3": 5.593, "youngs_modulus_gpa": 28.915, "mean_coordination": 3.08, "mean_bond_length_angstrom": 2.744, "formation_energy_ev_per_atom": -0.133, "static_dielectric_constant": 28.122, "refractive_index": 4.233, "tauc_gap_ev": 0.641, "bulk_modulus_gpa": 21.693, "shear_modulus_gpa": 11.314, "electronic_dielectric_constant": 18.202, "hse06_gap_between_levels_at_gamma_ev": 0.787, "failures": [], "structure_from_the_learned_potential": {"cubic_cell_side_angstrom": 14.736, "positions_angstrom": {"Ga": [[3.838, 8.895, 6.913], [2.159, 13.844, 13.633], [14.01, 10.908, 10.698], [8.481, 11.62, 1.187], [1.409, 1.618, 6.362], [2.789, 12.594, 6.919], [4.815, 1.575, 7.783], [12.32, 8.7, 8.077], [9.804, 5.114, 0.906], [11.2, 6.201, 4.658], [11.349, 8.882, 1.833], [6.706, 8.297, 11.188], [11.843, 2.627, 13.625], [0.933, 13.912, 2.999], [4.832, 10.383, 3.555], [6.26, 6.957, 3.179], [6.351, 6.75, 7.678], [13.889, 6.037, 0.48], [10.33, 9.682, 11.225], [7.815, 11.312, 13.609], [11.179, 13.689, 12.286], [0.85, 6.86, 9.129], [13.492, 4.821, 7.462], [9.929, 6.525, 8.667], [5.89, 2.999, 0.933], [8.724, 1.171, 0.117], [4.959, 4.075, 5.138], [2.475, 6.493, 0.33]], "Sb": [[6.321, 10.516, 9.774], [2.646, 2.921, 8.291], [7.695, 1.701, 12.504], [9.103, 11.247, 9.473], [10.568, 12.171, 5.995], [14.593, 10.683, 0.582], [14.097, 2.339, 12.259], [0.474, 9.646, 3.228], [4.493, 0.674, 1.094], [11.524, 13.853, 3.817], [1.653, 0.177, 9.788], [4.547, 0.15, 12.956], [9.992, 3.047, 5.699], [5.132, 6.988, 0.045], [14.154, 1.26, 2.432], [3.577, 2.785, 12.305], [7.76, 12.546, 5.425], [4.463, 7.122, 11.977], [2.005, 9.076, 14.32], [0.26, 0.79, 14.432], [8.333, 1.036, 7.024], [11.964, 0.954, 6.127], [2.452, 2.499, 0.231], [1.459, 3.388, 2.897], [10.458, 14.14, 8.135], [3.055, 9.631, 11.688], [10.017, 3.295, 11.838], [2.635, 1.03, 4.057], [2.678, 4.943, 6.253], [4.487, 9.738, 0.824], [6.041, 3.982, 13.187], [8.744, 0.026, 3.921]], "Te": [[7.198, 5.403, 5.626], [10.092, 8.246, 6.707], [12.961, 11.193, 8.352], [4.537, 4.622, 2.594], [9.302, 5.619, 13.182], [1.339, 12.52, 11.402], [12.697, 8.215, 14.443], [6.96, 2.327, 9.066], [2.229, 12.484, 1.203], [5.385, 1.453, 5.15], [0.472, 14.009, 7.315], [3.766, 8.136, 4.399], [12.65, 8.832, 4.095], [2.012, 10.342, 7.893], [0.835, 6.647, 2.445], [11.687, 7.53, 10.426], [8.415, 3.085, 1.995], [14.426, 12.253, 4.494], [7.441, 14.019, 1.552], [6.432, 9.405, 7.178], [8.575, 13.088, 11.642], [4.211, 13.897, 8.843], [8.562, 8.871, 13.045], [4.142, 12.633, 4.67], [12.121, 11.193, 12.575], [0.404, 8.488, 11.207], [7.632, 6.118, 9.873], [7.547, 10.399, 3.455], [10.978, 4.11, 8.148], [3.658, 6.642, 8.378], [12.593, 0.438, 10.649], [9.398, 7.202, 2.437], [11.219, 0.194, 14.68], [11.014, 11.487, 1.608], [14.122, 3.186, 5.468], [5.187, 11.442, 13.387], [14.57, 4.575, 9.802], [14.278, 7.34, 6.865], [12.22, 4.064, 1.173], [0.846, 5.217, 13.4]]}}, "structure_relaxed_by_dft": {"cubic_cell_side_angstrom": 14.815, "positions_angstrom": {"Ga": [[3.994, 8.934, 6.854], [2.119, 13.989, 13.783], [14.035, 10.939, 10.809], [8.67, 11.672, 1.158], [1.303, 1.588, 6.394], [2.81, 12.596, 6.93], [4.638, 1.709, 7.934], [12.579, 8.59, 8.208], [9.957, 5.151, 0.91], [11.61, 6.146, 4.775], [11.52, 8.883, 2.015], [6.709, 8.378, 11.192], [11.934, 2.667, 13.584], [0.956, 13.93, 3.033], [4.944, 10.418, 3.55], [6.328, 6.961, 3.07], [6.496, 6.812, 7.614], [13.996, 6.1, 0.401], [10.328, 9.825, 11.188], [7.881, 11.361, 13.699], [11.22, 13.811, 12.256], [1.16, 6.055, 10.01], [13.444, 4.705, 7.697], [10.006, 6.604, 8.729], [6.023, 3.065, 0.863], [8.825, 1.165, 0.078], [5.028, 4.106, 5.123], [2.475, 6.613, 0.233]], "Sb": [[6.275, 10.586, 9.741], [2.416, 3.084, 8.288], [7.715, 1.73, 12.571], [9.026, 11.451, 9.515], [10.706, 12.239, 5.82], [14.659, 10.758, 0.593], [14.158, 2.331, 12.135], [0.595, 9.727, 3.238], [4.568, 0.788, 1.038], [11.454, 14.27, 3.887], [1.549, 0.073, 9.81], [4.532, 0.122, 13.045], [9.838, 2.983, 5.759], [5.14, 7.089, 14.771], [14.305, 1.32, 2.477], [3.627, 2.784, 12.297], [7.853, 12.535, 5.402], [4.461, 7.162, 11.969], [1.958, 9.19, 14.256], [0.328, 0.955, 14.564], [8.222, 0.954, 7.105], [11.958, 1.088, 6.243], [2.523, 2.699, 0.206], [1.517, 3.428, 3.025], [10.484, 14.115, 8.058], [3.04, 9.691, 11.646], [10.01, 3.348, 11.876], [2.648, 1.041, 4.127], [2.731, 5.002, 6.197], [4.446, 9.811, 0.806], [6.097, 4.034, 13.168], [8.595, 0.101, 3.956]], "Te": [[7.26, 5.48, 5.544], [10.358, 8.235, 6.727], [13.066, 11.138, 8.419], [4.611, 4.609, 2.566], [9.363, 5.664, 13.271], [1.236, 12.62, 11.515], [12.747, 8.3, 14.59], [6.866, 2.501, 9.034], [2.259, 12.531, 1.2], [5.32, 1.469, 5.34], [0.44, 13.965, 7.283], [3.902, 8.151, 4.353], [12.941, 8.791, 4.231], [2.104, 10.31, 7.879], [0.888, 6.675, 2.362], [11.672, 7.624, 10.561], [8.534, 3.098, 1.94], [14.41, 12.276, 4.471], [7.55, 14.044, 1.492], [6.606, 9.487, 7.164], [8.584, 13.22, 11.722], [4.132, 14.013, 8.885], [8.579, 8.938, 13.012], [4.166, 12.671, 4.65], [12.089, 11.319, 12.613], [0.345, 8.592, 11.423], [7.676, 6.227, 9.876], [7.621, 10.435, 3.413], [10.859, 4.111, 8.184], [3.939, 6.648, 8.226], [12.548, 0.466, 10.532], [9.66, 7.113, 2.633], [11.339, 0.227, 14.658], [11.132, 11.489, 1.871], [14.157, 3.235, 5.55], [5.246, 11.541, 13.541], [13.556, 4.609, 10.332], [14.545, 7.066, 7.34], [12.374, 4.064, 1.07], [0.883, 5.283, 13.382]]}}, "run_times": ["melt and quench on a learned NEP in LAMMPS, and an anneal on PET-MAD-S 1.6, 6 runs (100 atoms): 955 to 1,121 s each on 4 vCPUs (AMD EPYC).", "r²SCAN+rVV10 relaxation in VASP, 6 runs (100 atoms): 695 to 1,525 s each on 16 vCPUs (AMD EPYC).", "r²SCAN response to a field in VASP, 4 runs (100 atoms): 1,858 to 3,526 s each on 16 vCPUs (AMD EPYC, Intel Xeon).", "r²SCAN+rVV10 force constants in VASP, 4 runs (100 atoms): 500 to 783 s each on 16 vCPUs (AMD EPYC, Intel Xeon).", "r²SCAN+rVV10 elastic constants in VASP, 6 runs (100 atoms): 736 to 1,476 s each on 16 vCPUs (AMD EPYC, Intel Xeon).", "HSE06 levels in VASP, 4 runs (100 atoms): 152 to 283 s each on 16 vCPUs (AMD EPYC).", "r²SCAN optical spectrum in VASP, 4 runs (100 atoms): 439 to 689 s each on 16 vCPUs (AMD EPYC, Intel Xeon)."]}